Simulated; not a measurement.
{"formula": "Rh6Be5As", "space_group": "Cmmm", "property": "Bader charges", "method": {"name": "r²SCAN, with Bader's analysis of the density", "program": "our DFT code", "known_error": "In our tests on over 100 crystals, our DFT code's and VASP's mean charges of an element differed by 0.01 e in the median, and by about 0.3 e at most, in perchlorates, where our DFT code's match a calculation with all the electrons."}, "notes": ["Sites are numbered by element in the order of the structure's list, and are given only where an element's atoms differ by 0.05 e or more.", "A Bader charge is not an oxidation state: in a salt it's usually smaller, and in an alloy it also counts how the atoms share the space.", "Our own script averages the atoms' charges, and gives any maximum of the density on a bond between two like atoms of a non-metal or metalloid to those atoms.", "Electrons between the atoms, as in an electride, count as an atom's unless the density has a maximum there."], "values": {"mean_charges_e": {"Rh": -1.34, "Be": 1.57, "As": 0.19}, "charges_of_unlike_sites_e": {"Rh1": -1.13, "Rh2": -1.44}, "mean_basin_volumes_Å3": {"Rh": 18.5, "Be": 2.2, "As": 12.1}}, "structure": {"cell": {"a": 3.979, "b": 11.955, "c": 5.623}, "sites": [["Rh", "4k", 0, 0, 0.2458], ["Rh", "8n", 0, 0.3327, 0.2465], ["Be", "2b", 0.5, 0, 0], ["Be", "4i", 0, 0.1656, 0], ["Be", "4j", 0, 0.1781, 0.5], ["As", "2c", 0.5, 0, 0.5]], "relaxed_in": "r²SCAN", "starting_structure": "a calculated one from the Alexandria database"}, "ground_state": {"method": "r²SCAN", "program": "our DFT code", "energy_above_hull_meV_per_atom": 0, "magnetic_order": "none"}, "run_times": {"this_property": ["Our DFT code, r²SCAN single point with Bader charges (12 atoms, 648 k-points): 41 s on 4 vCPUs (Intel Xeon)."]}}